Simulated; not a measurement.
{"formula": "ZnSnP2", "space_group": "I-42d", "property": "the optical frequencies, with the atoms that move in each", "method": {"name": "lattice dynamics at Γ, starting from the crystal as relaxed in PBE+D3", "program": "our DFT code", "run_in": "PBE+D3", "as_run": ["Our DFT code calculated the vibrations at Γ by perturbation theory in PBE+D3, for the relaxed crystal."], "in_general": "The harmonic frequencies at the zone centre of the primitive cell are calculated in the ground state's own method and magnetic order, for a metal or an insulator. They leave out the longitudinal shift, anharmonicity and the rest of the zone, so they can't show that a crystal is stable. Against 15 or more crystals' measurements, r²SCAN's and HSE06's highest frequency was typically 2 or 3% off, more if soft. Our DFT code gives the force constants, or VASP the forces on displaced atoms, from which our own scripts take them. The scripts impose the crystal's symmetry and the acoustic sum rule, and find the modes."}, "notes": ["Our DFT code calculated the vibrations at Γ by perturbation theory in PBE+D3, for the relaxed crystal."], "values": {"lowest_optical_vibration_at_Γ_in_cm⁻¹": 78, "highest_vibration_at_Γ_without_the_longitudinal_shift_in_cm⁻¹": 354}, "structure": {"cell": {"a": 5.63, "c": 11.293}, "sites": [["Zn", "4a", 0, 0, 0], ["Sn", "4b", 0, 0, 0.5], ["P", "8d", 0.2262, 0.25, 0.125]], "relaxed_in": "PBE+D3", "starting_structure": "a calculated one from the Materials Project"}, "notes_on_the_results": {"notes": ["Optical vibrations at Γ in cm⁻¹, each with the element that has the largest share of its kinetic energy: 78 (×2, 47% Sn), 96 (51% Zn), 100 (49% Sn), 111 (×2, 44% Zn), 176 (×2, 67% Zn), 203 (55% Zn), 303 (100% P), 304 (100% P), 317 (×2, 76% P), 319 (73% P), 327 (×2, 81% P), 333 (×2, 85% P), 333 (100% P), 353 (88% P), 354 (88% P). In a polar crystal these are the transverse frequencies.", "Each element's frequency in cm⁻¹, if one of its atoms moved in every primitive cell, all in step, with the other atoms held, as a root mean square over sites and directions: Zn 171, Sn 162 and P 304. The root mean square of all the frequencies at Γ, with the three acoustic ones as zero, is 245 cm⁻¹."]}, "run_times": {"this_calculation": ["Our DFT code, PBE+D3 DFPT Γ-point phonons with their ground state (8 atoms, 147 k-points): 27 s on 16 vCPUs (AMD EPYC)."]}}